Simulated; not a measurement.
{"formula": "InSb", "space_group": "F-43m", "property": "a dopant's or impurity's charge states, levels and formation energy", "of": {"defect": "Be on In's site"}, "series": ["Guests on In's site in InSb (F-43m)", "Be on In's site in different crystals"], "results": {"r²SCAN+rVV10": {"method": {"name": "r²SCAN+rVV10 supercell at one k-point, searched from several starting structures in PBEsol, corrected for its size, and set against HSE06's band edges, with the energies of the states that are stable or nearly so from a larger supercell of 128 atoms at four k-points", "program": "VASP 6.6.1 for the supercells and the alignment of the band edges, and our DFT code for the host's permittivities, gap in HSE06 and competing phases, with our own scripts for the search, the relaxations and the size correction", "known_error": "As it's run here, 23 levels of single acceptors were 0.20 eV from measured ones on average, or 48% of their mean depth, and mostly too deep. It gave no value for 1 more, which may be the harder ones. For impurities of all sorts it missed our pass mark in Ge, since it lacked over a fifth of the levels and it often mistook the change from one guest to another: 29 levels were 24% of the gap off on average, and mostly too high. The tests of the method as it's run here weren't blind: the calculation, and our rules for which values count, were refined after results on those cases had been seen, though nothing was fitted to them. With earlier builds and no larger supercell, a blind test missed our pass mark on 15 acceptors, whose depths were 0.20 eV from measured ones on average (75% of the mean depth), and mostly too large. Formation energies were checked only for 8 interstitial 3d metals in Si, and were 0.43 eV (16%) from measured ones on average, and mostly too low.", "formation_energies": "They are VASP's, all raised by 0.02 eV, which is our DFT code's difference from it on single points at a charge of −1, each with its own elements. That is because VASP's PAW files here are lighter."}, "values": {"host_band_gap_in_HSE06_eV": 0.36, "stable_charges": [0, -1], "transition_levels": [{"charges": "0/-1", "rests_on": "a hydrogen-like model with r²SCAN's band mass", "above_valence_band_eV": 0.02, "below_conduction_band_eV": 0.34, "kind": "shallow acceptor"}], "formation_energy_with_fermi_level_at_valence_band_top_eV": {"0": 0.7, "-1": 0.72}, "formation_energy_with_fermi_level_in_mid_gap_eV": 0.54, "growth_for_these_energies": {"favours_the_defect": "most", "chemical_potentials_from_elements_at_0_K_eV": {"Be": 0.0, "In": -0.41}, "in_equilibrium_with": ["elemental Be", "elemental Sb"]}}, "bader_charges": {"method": "Bader's partition of r²SCAN+rVV10's density in our DFT code, on VASP's structures and spins, in units of e. They are usually much smaller than formal charges.", "by_the_cell's_charge": {"−1": {"guest": 1.46, "atom_that_it_replaces": 0.53, "nearest_neighbours": [{"element": "Sb", "count": 4, "mean_charge": -0.77, "in_the_perfect_crystal": -0.53}]}}}, "second_code": {"method": "Our DFT code repeated the stable states in r²SCAN+rVV10 as single points on VASP's structures and spins, with its own PAW files and its own energies of the elements. It then searched each for a lower electronic state, with the spin free and the atoms held. The structures, the band edges, any change in a larger supercell and any hydrogen-like estimate are taken from the first calculation, so those aren't checked.", "formation_energy_from_the_elements_in_mid_gap": {"VASP_eV": 0.93, "dft_eV": 0.95, "difference_as_percent": 2.0}, "search_by_charge": {"−1": "It found no state more than 0.05 eV lower."}}}, "HSE06": {"method": {"name": "HSE06 supercell at one k-point, with the atoms relaxed from where r²SCAN+rVV10 left them after a search in PBEsol, and corrected for its size, with r²SCAN+rVV10's changes of energy in a larger supercell of 128 atoms at four k-points", "program": "Our DFT code, after the semilocal runs in VASP 6.6.1, with our own scripts for the search, the relaxations and the size correction", "known_error": "As it's run here, 22 levels of single acceptors were 0.12 eV from measured ones on average, or 29% of their mean depth. It gave no value for 2 more, which may be the harder ones. For impurities of all sorts it missed our pass mark in Ge, since it lacked over a fifth of the levels and it often mistook the change from one guest to another: 30 levels were 24% of the gap off on average, and mostly too high. The tests of the method as it's run here weren't blind: the calculation, and our rules for which values count, were refined after results on those cases had been seen, though nothing was fitted to them."}, "values": {"host_band_gap_eV": 0.36, "stable_charges": [0, -1], "transition_levels": [{"charges": "0/-1", "rests_on": "a hydrogen-like model with r²SCAN's band mass", "above_valence_band_eV": 0.02, "below_conduction_band_eV": 0.35, "kind": "shallow acceptor"}]}}, "DD-RSH-CAM": {"method": {"name": "DD-RSH-CAM supercell at one k-point, with the atoms relaxed from where r²SCAN+rVV10 left them after a search in PBEsol, and corrected for its size, with r²SCAN+rVV10's changes of energy in a larger supercell of 128 atoms at four k-points", "program": "Our DFT code, after the semilocal runs in VASP 6.6.1, with our own scripts for the search, the relaxations and the size correction", "known_error": "As it's run here, 20 levels of single acceptors were 0.53 eV from measured ones on average, or 122% of their mean depth, and mostly too deep. We count that as a miss. It gave no value for 4 more, which may be the harder ones. For impurities of all sorts it missed our pass mark in Ge, since it lacked over a fifth of the levels and it often mistook the change from one guest to another: 30 levels were 23% of the gap off on average, and mostly too high. The tests of the method as it's run here weren't blind: the calculation, and our rules for which values count, were refined after results on those cases had been seen, though nothing was fitted to them."}, "values": {"host_band_gap_eV": 0.44, "stable_charges": [0, -1], "transition_levels": [{"charges": "0/-1", "rests_on": "a hydrogen-like model with r²SCAN's band mass", "above_valence_band_eV": 0.02, "below_conduction_band_eV": 0.42, "kind": "shallow acceptor"}]}}}, "agreement": "The functionals r²SCAN+rVV10, HSE06 and DD-RSH-CAM agree that this defect can turn negative (an acceptor level), and that it is stable at a charge of 0 and −1. A level counts here however deep it is, and needn't dope the crystal. The one level that can be compared is (0/−1): r²SCAN+rVV10, HSE06 and DD-RSH-CAM make it shallow by the same hydrogen-like model, and differ by 1% of the gap. These results aren't independent: the hybrids start from r²SCAN+rVV10's structures and spins, or from each other's, and try no other charge, and r²SCAN+rVV10 takes HSE06's band edges.", "formation_energy_from_the_elements_in_mid_gap": {"about": "The guest comes from its element at 0 K, and any atom that it replaces returns to its own, so no compound limits their chemical potentials. The Fermi level is in the middle of HSE06's gap, and each method has its own lowest charge there. The elements have r²SCAN's structures and magnetic orders in each method, but for weak moments and moves worth under 0.05 eV, and any change that r²SCAN found in a larger supercell is added in each. Unless it's noted otherwise, the r²SCAN and rev-vdW-DF2 values are VASP's, shifted by our DFT code's difference from it on single points in r²SCAN. The HSE06 value comes from the same code and supercells as its levels, with no dispersion forces. The rev-vdW-DF2 value comes from single points in VASP on r²SCAN's structures and spins, at each charge within 0.5 eV of the lowest in r²SCAN. HSE06's and rev-vdW-DF2's formation energies haven't been checked against measurements.", "r²SCAN+rVV10": {"program": "VASP, shifted towards our DFT code", "charge": -1, "energy_eV": 0.95}, "HSE06": {"program": "our DFT code", "charge": -1, "energy_eV": 0.87, "by_charge_with_fermi_level_at_valence_band_top_eV": {"−1": 1.05}}, "rev-vdW-DF2": {"program": "VASP, shifted towards our DFT code", "charge": -1, "energy_eV": 0.54}, "agreement": {"on_the_sign": "they agree", "spread_eV": 0.41, "spread_as_percent_of_the_mean_size": 52}}, "explaining_quantities": {"about": "These are for the first supercell, and the charges that came out stable, except those whose energy is only an estimate. Each functional relaxes from the last one's structure, and stops once it's predicted to gain under 8 meV more (16 in r²SCAN, after its first step), so distances may be a few hundredths of an Å off its own minimum, or still the last one's. One k-point can split bonds that should be equal, by as much as 6% for a soft centre in a narrow gap, and so a splitting of that size doesn't show a real distortion. A guest's move off its site may be false too. Orbitals are Kohn–Sham ones at the supercell's one k-point, which misses the band edges, and count from that functional's own valence-band top with no correction for the cell's charge, so they aren't transition levels. The nearest atoms needn't all be bonded.", "host_band_edges_on_r²SCAN+rVV10's_structure_with_the_mean_potentials_aligned": {"r²SCAN+rVV10": {"valence_band_top_eV": 0.0, "conduction_band_bottom_eV": 0.11}, "HSE06": {"valence_band_top_eV": -0.2, "conduction_band_bottom_eV": 0.16}}, "host_static_permittivity_in_HSE06_principal_values": [16.0, 16.0, 16.0], "r²SCAN+rVV10": {"moments_and_shares": "within VASP's atomic spheres", "nearest_atoms_of_the_replaced_atom_Å": {"Sb": [2.82, 2.82, 2.82, 2.82]}, "by_charge": {"-1": {"no_atom_moved_in_this_functional": true, "nearest_atoms_Å": {"Sb": [2.51, 2.51, 2.52, 2.52]}, "guest_off_its_site_Å": 0.09, "largest_move_of_a_host_atom_Å": 0.36, "the_cell's_moment_μB": 0, "highest_filled_orbital": {"eV": -0.08, "percent_on_the_guest": 1}, "lowest_empty_orbital": {"eV": 1.2, "percent_on_the_guest": 1}}}}, "HSE06": {"moments_and_shares": "Hirshfeld's and Voronoi's, in our DFT code", "nearest_atoms_of_the_replaced_atom_Å": {"Sb": [2.82, 2.82, 2.82, 2.82]}, "by_charge": {"-1": {"no_atom_moved_in_this_functional": true, "nearest_atoms_Å": {"Sb": [2.51, 2.51, 2.52, 2.52]}, "guest_off_its_site_Å": 0.09, "largest_move_of_a_host_atom_Å": 0.36, "the_cell's_moment_μB": 0, "highest_filled_orbital": {"eV": -0.14, "percent_on_the_guest": 1}, "lowest_empty_orbital": {"eV": 1.55, "percent_on_the_guest": 2}}}}, "DD-RSH-CAM": {"moments_and_shares": "Hirshfeld's and Voronoi's, in our DFT code", "nearest_atoms_of_the_replaced_atom_Å": {"Sb": [2.82, 2.82, 2.82, 2.82]}, "by_charge": {"-1": {"no_atom_moved_in_this_functional": true, "nearest_atoms_Å": {"Sb": [2.51, 2.51, 2.52, 2.52]}, "guest_off_its_site_Å": 0.09, "largest_move_of_a_host_atom_Å": 0.36, "the_cell's_moment_μB": 0, "highest_filled_orbital": {"eV": -0.12, "percent_on_the_guest": 1}, "lowest_empty_orbital": {"eV": 1.56, "percent_on_the_guest": 2}}}}}, "structure": {"host": {"relaxed_in": "r²SCAN+rVV10", "relaxed_by": "our DFT code", "cell": {"a": 6.521}, "sites": [["In", "4a", 0, 0, 0], ["Sb", "4c", 0.25, 0.25, 0.25]], "starting_structure": "a measured one from the Crystallography Open Database"}, "defect_in_r²SCAN+rVV10": {"supercell_vectors_Å": [[9.781, 0.0, -9.781], [0.0, 9.781, -9.781], [9.781, 9.781, 0.0]], "the_16_nearest_atoms_from_the_guest_by_charge_Å": {"-1": [["Sb", -1.47, -1.38, 1.49], ["Sb", 1.5, -1.38, -1.47], ["Sb", 1.42, 1.53, 1.42], ["Sb", -1.42, 1.53, -1.41], ["In", 0.07, -3.13, -3.2], ["In", -3.21, -3.13, 0.06], ["In", -0.04, -3.12, 3.22], ["In", 3.23, -3.12, -0.03], ["In", -3.18, 0.14, -3.18], ["In", 3.19, 0.15, 3.19], ["In", -3.21, 0.06, 3.22], ["In", 3.23, 0.06, -3.2], ["In", -0.02, 3.27, -3.18], ["In", -3.19, 3.28, -0.02], ["In", 3.19, 3.27, 0.04], ["In", 0.04, 3.27, 3.19]]}}}, "notes": {"on all the methods": ["Charges from +1 to −1 were calculated, in a supercell of 54 atoms whose images lie 13.8 Å apart. There, at one mean-value k-point, away from Γ, VASP relaxed twelve defect structures with PBEsol, and then, with r²SCAN+rVV10, the best at each charge that the defect held. A relaxation stops, often at its first step in the second functional, once it is predicted to gain under 4 meV more in the first or 8 meV in the second (16 after its first step), and that gain is counted. One that runs out of steps may have up to 50 meV left. The size correction (after Kumagai and Oba) uses a static permittivity of 16.0, from our DFT code's perturbation theory with HSE06. That permittivity may not be converged. Of the structures in PBEsol, 4 began from random distortions, at a charge of −1. Where PBEsol left other forms near the best there, the lowest few were relaxed in r²SCAN+rVV10 too. That stage found no clearly lower state that is counted.", "At a charge of −1, it has 4 Sb at 2.52 Å, where In had 4 Sb at 2.82 Å.", "Only the nearest neighbours are listed, so longer bonds may be left out.", "Every value leaves out spin–orbit coupling.", "The host was relaxed with its symmetry kept. On a coarser k-mesh that both codes took, VASP's gap with the supercell's PAW files differs from our DFT code's in HSE06 by +0.021 eV (+5.8%), and in DD-RSH-CAM by +0.098 eV (+22.5%). The conduction-band bottom is set by our DFT code's gap, so depths below it from VASP's cells would change by as much against VASP's own.", "DD-RSH-CAM's share of exact exchange comes from the electronic permittivity in HSE06, since r²SCAN nearly closes the gap, and wasn't made self-consistent. Fitted to the screening in the random-phase approximation on r²SCAN's bands, its inverse range is 1.12 Å⁻¹.", "Spin–orbit coupling closes the host's gap in r²SCAN, or nearly does, and may invert its bands, so that gap's change may understate how far the edges move.", "The search can still miss a lower structure. In 91 settled defects of a random sample, twelve further random starting structures at each charge that they held lowered the least energy at some Fermi level by over 0.1 eV in 11, in r²SCAN's first supercell. The median of those falls was 0.4 eV (17% of the gap), and the largest 1.9 eV. Counting unstable charges too, 27 of 424 states fell by over 0.1 eV. This record's values include no such further random structures.", "To scale any error here, 0.1 eV is 28% of this crystal's gap in HSE06. The tests and other runs of ours that the methods' notes cite mostly used earlier builds of the programs."], "on r²SCAN+rVV10": ["Aligned by the mean electrostatic potential, HSE06's valence-band top lies 0.20 eV below r²SCAN+rVV10's, and its conduction-band bottom 0.05 eV above r²SCAN+rVV10's, whose gap is 0.11 eV with the supercell's settings. Spin–orbit coupling is left out, and may narrow that gap by up to a few tenths of an eV. Unless it is said below, a deep level stays put while those edges move, so its depth changes by that edge's shift.", "With r²SCAN+rVV10, VASP also relaxed the states that are stable or nearly so in a larger supercell, of 128 atoms whose images lie 18.4 Å apart, and corrected them likewise. That changed their energies by −0.05 eV at −1. In that cell they and the perfect crystal were last relaxed with four k-points in place of one, which by itself changed their energies by up to 0.01 eV. The results include those changes, while the structures are the first cell's. Any other charge takes the change of the nearest one that was repeated. Counting from the valence-band top, the first cell alone gave (0/−1) shallow, about 0.016 eV from the valence-band top by a hydrogen-like model.", "The level (0/−1) is shallow: no deeper state of its hole was found by a search that began in PBEsol, and a hydrogen-like model with a calculated band mass of 0.31 free-electron masses binds it by roughly 0.016 eV.", "The chemical potentials rest on energies at 0 K in r²SCAN+rVV10, by our DFT code, of the elements, the host and any competing phases, each relaxed within its symmetry and searched for lower magnetic states in small cells. Those phases were picked from lists of known and predicted crystals by earlier calculations and learned potentials' estimates, so one may have been missed. Unmeasured cells that seem to be only the host with a little of the guest weren't counted."], "on HSE06": ["Our DFT code then relaxed the perfect cell and two of the defect's structures in HSE06, on the same lattice but without dispersion forces. The perfect cell's atoms hardly moved. The valence-band top is the perfect cell's highest level, moved by HSE06's step from its k-point to the true top, and the gap of 0.4 eV is HSE06's by our DFT code. Spin–orbit coupling is left out, and may narrow that gap by up to a few tenths of an eV.", "At each structure's end our DFT code searched for a lower electronic state, with the net spin free. The atoms were held in that search, so it can miss a state that is lower only once they have moved. For the states that count it found none more than 0.03 eV lower.", "With r²SCAN+rVV10, VASP also relaxed the states that are stable or nearly so in a larger supercell, of 128 atoms whose images lie 18.4 Å apart, and corrected them likewise. That changed their energies by −0.05 eV at −1. In that cell they and the perfect crystal were last relaxed with four k-points in place of one, which by itself changed their energies by up to 0.01 eV. HSE06 wasn't run in that cell, and its energies at those charges are given the same changes. Any other charge takes the change of the nearest one that was repeated.", "As the Fermi level rises through the gap, the defect's charge goes from 0 to −1. (0/−1) is shallow: no deeper state of its hole was found, and a hydrogen-like model with a calculated band mass of 0.31 free-electron masses binds it by roughly 0.016 eV. No positive state was found to be stable in the gap.", "Counting from the valence-band top, the study from r²SCAN+rVV10's energies, in the same gap, has (0/−1) shallow, about 0.016 eV from the valence-band top by a hydrogen-like model.", "In HSE06 some of the charge is in a band at a charge of 0, so that state is left out.", "The defect's own relaxation in HSE06 gained 0.00 eV at −1.", "These further numbers aren't settled. A state at a charge of 0 isn't counted, since some of the charge is in a band. If it is counted, then by HSE06's own states, at 0 and −1, (0/−1) lies 0.03 eV above the valence-band top. The energy of so spread a hole depends on the cell. At its one k-point, the perfect crystal's highest filled level lies 0.17 eV below the valence-band top, and the hole gains up to 0.07 eV by exchange with itself.", "A shallow level's depth isn't the hybrid's own, since the model takes the mass and permittivity that the study in r²SCAN used."], "on DD-RSH-CAM": ["Our DFT code then relaxed the perfect cell and two of the defect's structures in DD-RSH-CAM, on the same lattice but without dispersion forces. The perfect cell's atoms hardly moved. The valence-band top is the perfect cell's highest level, moved by DD-RSH-CAM's step from its k-point to the true top, and the gap of 0.4 eV is DD-RSH-CAM's by our DFT code. Spin–orbit coupling is left out, and may narrow that gap by up to a few tenths of an eV. DD-RSH-CAM's share of exact exchange falls from 100% at short range to 7% at long range, which is the inverse of the crystal's electronic permittivity, and is half way between at 0.4 Å.", "At each structure's end our DFT code searched for a lower electronic state, with the net spin free. The atoms were held in that search, so it can miss a state that is lower only once they have moved. For the states that count it found none more than 0.03 eV lower.", "With r²SCAN+rVV10, VASP also relaxed the states that are stable or nearly so in a larger supercell, of 128 atoms whose images lie 18.4 Å apart, and corrected them likewise. That changed their energies by −0.05 eV at −1. In that cell they and the perfect crystal were last relaxed with four k-points in place of one, which by itself changed their energies by up to 0.01 eV. DD-RSH-CAM wasn't run in that cell, and its energies at those charges are given the same changes. Any other charge takes the change of the nearest one that was repeated.", "As the Fermi level rises through the gap, the defect's charge goes from 0 to −1. (0/−1) is shallow: no deeper state of its hole was found, and a hydrogen-like model with a calculated band mass of 0.31 free-electron masses binds it by roughly 0.016 eV. No positive state was found to be stable in the gap.", "Counting from the valence-band top, the study from r²SCAN+rVV10's energies, in HSE06's gap of 0.4 eV, has (0/−1) shallow, about 0.016 eV from the valence-band top by a hydrogen-like model.", "In DD-RSH-CAM some of the charge is in a band at a charge of 0, so that state is left out.", "The defect's own relaxation in DD-RSH-CAM gained 0.00 eV at −1.", "These further numbers aren't settled. A state at a charge of 0 isn't counted, since some of the charge is in a band. If it is counted, then by DD-RSH-CAM's own states, at 0 and −1, (0/−1) lies 0.08 eV above the valence-band top. The energy of so spread a hole depends on the cell. At its one k-point, the perfect crystal's highest filled level lies 0.15 eV below the valence-band top, and the hole gains up to 0.11 eV by exchange with itself.", "A shallow level's depth isn't the hybrid's own, since the model takes the mass and permittivity that the study in r²SCAN used."]}, "run_times": ["HSE06 single point, with a search for lower states, in our DFT code (54 atoms): 195 s on 8 vCPUs (AMD EPYC).", "HSE06 relaxation, with a search for lower states, in our DFT code, 3 runs (54 atoms): 96 to 539 s each on 8 vCPUs (AMD EPYC, Intel Xeon).", "HSE06 band edges of the host in our DFT code (2 atoms): 6 s on 16 vCPUs (AMD EPYC).", "DD-RSH-CAM single point, with a search for lower states, in our DFT code (54 atoms): 255 s on 8 vCPUs (AMD EPYC).", "DD-RSH-CAM relaxation, with a search for lower states, in our DFT code, 3 runs (54 atoms): 141 to 955 s each on 8 vCPUs (AMD EPYC, Intel Xeon).", "DD-RSH-CAM band edges of the host in our DFT code (2 atoms): 6 s on 16 vCPUs (AMD EPYC).", "HSE06 single point of a reference in our DFT code, 2 runs (1 to 2 atoms): 12 to 15 s each on 8 vCPUs (AMD EPYC).", "r²SCAN+rVV10 single point, with a search for lower states, in our DFT code, 2 runs (54 atoms): 46 to 191 s each on 8 vCPUs (AMD EPYC, Intel Xeon).", "r²SCAN+rVV10 single point of a reference in our DFT code, 2 runs (1 to 2 atoms): 3 to 5 s each on 8 vCPUs (AMD EPYC)."]}